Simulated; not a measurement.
{"material": "amorphous Al₆₀Zn₂₇P₁₃ oxide", "family": "silicate glasses and oxynitrides", "design": {"base": "Al", "second": "Zn", "second_percent": 27, "third": "P", "third_percent": 13, "fourth": null, "fourth_percent": 0, "nitrogen": 0}, "nominal_atomic_percent": {"Al": 24.05, "O": 59.92, "P": 5.21, "Zn": 10.82}, "method": "The learned potential PET-MAD-S 1.6 cooled 6 melts of about 100 atoms (starting temperature 3000 to 3700 K) at 66 to 81 K/ps, with its pressure corrected to DFT's, to 45% of their starting temperature, and then to 300 K in a few ps. r²SCAN+rVV10 then relaxed each glass's atoms and volume at 0 K. Springs kept the hot anions from pairing. So fast a quench leaves more disorder than a real glass has, and the composition may really crystallise or unmix. VASP then calculated the cells in r²SCAN+rVV10 at one k-point, without spin. A cell counts as relaxed if no force is over 0.15 eV/Å. A learned potential proposes how the ions follow a strain or a field, and directions in which it slides are pinned. That can leave one cell's modulus a fifth too high. The moduli are Voigt's averages, an upper bound. Neighbours are counted within 1.32 times the cation's usual distance to its three nearest anions, and their means are over the cations. The mean bond length averages each kind of bond's median. The formation energy is from the elements' crystals and molecules, whose runs had their own cutoff and k-meshes, with no correction. The electrons' responses are plain r²SCAN's. The spectrum is of independent electrons on a finer mesh, with the empty bands raised by HSE06's shift. Tauc's line is fitted where α is 30,000 to 200,000 per cm, and no gap is given where it ends well below the cells' lowest transitions. The index is at 633 nm, from ε∞ in a finite field, with that spectrum's dispersion.", "check_against_measurements": {"summary": "Against measurements on dense films and bulk glasses of oxides and oxynitrides, this method's mean error, and its root-mean-square error in a change, were: density 1% low and 5% (45 cases); Young's modulus 18% low and 21% (29 cases); index 1% high and 3% (34 cases); dielectric constant κ 3% low and 37% (76 cases); Tauc gap 13% low and 23% (31 cases, and 1 with no value). Over amorphous materials of all sorts, they were 1% high and 2% for 50 bond lengths, and 1% high and 13% for 53 coordination numbers. No formation energy or thermal conductivity was compared.", "properties": {"density": {"bar": "met", "least_change_taken_as_resolved": "12%"}, "Young's modulus": {"bar": "missed, with an error in a change of 21% (23% among films), against a bar of 11% and 64% for predicting no change", "least_change_taken_as_resolved": "26%"}, "refractive index": {"bar": "missed, with an error in a change of 4.1% among films, against a bar of 3.5% and 19% for predicting no change", "least_change_taken_as_resolved": "7%"}, "dielectric constant κ": {"bar": "missed, with an error in a change of 37% (45% among films), against a bar of 15% and 90% for predicting no change", "least_change_taken_as_resolved": "45%"}, "Tauc gap": {"bar": "missed, with an error in a change of 23%, against a bar of 9% and 39% for predicting no change", "least_change_taken_as_resolved": "26%"}, "mean bond length": {"bar": "missed, with an error in a change of 2.7% among films, against a bar of 2% and 22% for predicting no change", "least_change_taken_as_resolved": "4%"}, "mean coordination number": {"bar": "missed, with an error in a change of 13% (15% among films), against a bar of 10% and 69% for predicting no change", "least_change_taken_as_resolved": "17%"}}}, "density_g_per_cm3": {"mean": 3.446, "standard_error": 0.033, "cells": 6}, "youngs_modulus_gpa": {"mean": 110.649, "standard_error": 3.825, "cells": 6}, "refractive_index": {"mean": 1.667, "standard_error": 0.008, "cells": 4}, "static_dielectric_constant": {"mean": 7.621, "standard_error": 0.279, "cells": 4}, "tauc_gap_ev": {"mean": 4.529, "standard_error": 0.11, "cells": 4}, "mean_coordination": {"mean": 4.29, "standard_error": 0.037, "cells": 6}, "mean_bond_length_angstrom": {"mean": 1.814, "standard_error": 0.006, "cells": 6}, "formation_energy_ev_per_atom": {"mean": -2.733, "standard_error": 0.005, "cells": 6}, "reuss_lower_bound_on_youngs_modulus_gpa": 106.004, "neighbours": {"Al": {"O": {"number": 4.366, "median_distance_angstrom": 1.791}}, "O": {"Al": {"number": 1.758, "median_distance_angstrom": 1.791}, "P": {"number": 0.344, "median_distance_angstrom": 1.53}, "Zn": {"number": 0.769, "median_distance_angstrom": 1.993}}, "P": {"O": {"number": 4.0, "median_distance_angstrom": 1.53}}, "Zn": {"O": {"number": 4.262, "median_distance_angstrom": 1.993}}}, "spectrum": {"note": "Near and below the gap it includes the defect states that so fast a quench leaves.", "photon_energy_ev": [3.5, 4.0, 4.5, 5.0, 5.5, 6.0, 6.5, 7.0, 7.5], "epsilon_2": [0.0, 0.0, 0.0, 0.023, 0.133, 0.273, 0.411, 0.617, 0.763]}, "notes_on_the_results": {"remarks": ["HSE06's highest filled and lowest empty levels at Γ, which may be a defect's, lie 4.73, 4.63, 4.78, 4.83 eV apart in the cells. It puts the six levels on each side of the gap 1.30 eV further apart, on average, than r²SCAN does.", "Tauc's line is fitted to the cells' mean r²SCAN spectrum of independent electrons, raised by that much, where α is 30,000 to 200,000 cm⁻¹. α first reaches 10,000 cm⁻¹ at 5.35 eV and 100,000 cm⁻¹ at 6.75 eV.", "The cells' own indices are 1.678, 1.682, 1.645, 1.664, and those cells' mean density is 3.429 g/cm³."]}, "run_times": ["melt and quench on the learned potential PET-MAD-S 1.6 (with VASP's single points, to correct its pressure), 6 runs (97 to 102 atoms): 3,187 to 6,411 s each on 4 vCPUs (AMD EPYC, Intel Xeon).", "r²SCAN+rVV10 relaxation in VASP, 6 runs (97 to 102 atoms): 453 to 850 s each on 16 vCPUs (AMD EPYC, Intel Xeon).", "r²SCAN response to a field in VASP, 4 runs (97 to 102 atoms): 1,052 to 1,454 s each on 16 vCPUs (AMD EPYC, Intel Xeon).", "r²SCAN+rVV10 force constants in VASP, 4 runs (97 to 102 atoms): 920 to 1,899 s each on 16 vCPUs (AMD EPYC, Intel Xeon).", "r²SCAN+rVV10 elastic constants in VASP, 6 runs (97 to 102 atoms): 1,375 to 2,413 s each on 16 vCPUs (AMD EPYC, Intel Xeon).", "HSE06 levels in VASP, 4 runs (97 to 102 atoms): 132 to 247 s each on 16 vCPUs (AMD EPYC, Intel Xeon).", "r²SCAN optical spectrum in VASP, 4 runs (97 to 102 atoms): 401 to 869 s each on 16 vCPUs (AMD EPYC, Intel Xeon)."]}